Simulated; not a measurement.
{"formula": "Rb4Br3Cl", "space_group": "Pm-3m", "property": "refractive index and optical absorption", "method": {"name": "r²SCAN+rVV10 by independent particles, moved to HSE06's gap, without excitons, local fields, phonons or spin–orbit coupling", "program": "dft", "known_error": "In our tests on 54 crystals with direct gaps over 1.2 eV, it missed the refractive index measured below the gap by 3% on average, while Abbe numbers were about a quarter too high, and absorption near the edge was often only half the measured."}, "notes": ["The onsets rest on HSE06's gap, which is too narrow in such halides, and leave out excitons, which lower a real edge and so take back part of that error. In our tests on five, that gap lay from 1.5 eV under the measured edge of absorption to 0.3 above it.", "The remaining notes are on the crystal's structure and ground state.", "The gap of a halide in r²SCAN+rVV10 is typically 25 to 35% too narrow, by our tests."], "caution": "Some of these results are doubtful; see the notes after them.", "values": {"refractive_index_at_long_wavelengths": 1.59, "electronic_permittivity": 2.51, "refractive_index_at_589_nm": 1.61, "abbe_number": 41, "onset_of_direct_absorption_at_1_per_μm_eV": 5.68, "onset_above_band_gap_eV": 0.01, "onset_of_direct_absorption_at_10_per_μm_eV": 6.48, "direct_absorption_at_589_nm_per_μm": 0, "efficiency_of_an_ideal_solar_cell_0.5_μm_thick_by_direct_absorption_percent": 0.0}, "structure": {"cell": {"a": 6.78}, "sites": [["Rb", "1a", 0, 0, 0], ["Rb", "3c", 0, 0.5, 0.5], ["Br", "3d", 0.5, 0, 0], ["Cl", "1b", 0.5, 0.5, 0.5]], "relaxed_in": "r²SCAN+rVV10", "starting_structure": "a calculated one from the Open Quantum Materials Database"}, "ground_state": {"method": "r²SCAN+rVV10", "program": "dft", "energy_above_hull_meV_per_atom": 11, "magnetic_order": "none"}, "notes_on_the_results": {"notes": ["Every transition is moved up by 0.69 eV, which makes the least direct gap 5.67 eV, as in HSE06. That is also its band gap.", "The transition across r²SCAN+rVV10's least direct gap, at Γ, is allowed: its Kane energy 2|p|²/m is 6.31 eV, as a mean over polarisations. That is summed over the 3 transitions within about 0.03 eV of the lowest.", "Up to 13 eV, the mean ε₂, smoothed by 0.1 eV, has peaks of 4.2 at 8.4 eV and 3.9 at 10.9 eV.", "Spin–orbit coupling, which is left out, narrows the least direct gap by 0.16 eV, and may move the onsets by as much.", "The remaining notes are on the crystal's structure and ground state.", "The crystal's relaxation began in space group Pm with 8 atoms in the primitive cell, and ended within 0.03 Å of the higher symmetry of space group Pm-3m."]}, "run_times": {"this_property": ["HSE06 single point with band energies (8 atoms, 3×3×3 k-mesh, bands at 7 k-points): 17 s on 16 vCPUs (Intel Xeon).", "r²SCAN+rVV10 single point with independent-particle optics (8 atoms, 48 k-points, 12-point k-mesh for the optics, 85 bands, k·p interpolation between the k-points): 87 s on 4 vCPUs (Intel Xeon).", "r²SCAN+rVV10 single point with independent-particle optics (8 atoms, 48 k-points, 1 k-point for the optics, 28 empty bands): 45 s on 4 vCPUs (Intel Xeon).", "Together these used 13 vCPU-minutes."]}}